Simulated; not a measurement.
{"formula": "NaAlF4", "space_group": "Cmcm", "property": "Seebeck coefficient against doping and temperature", "of": {"carriers": "holes"}, "method": {"name": "Boltzmann equation at a constant relaxation time, on r²SCAN's bands with spin–orbit coupling", "program": "The DFT code and BoltzTraP2 26.3.1", "known_error": "In our only tests with gaps over 1 eV in r²SCAN, on three oxides and TiCoSb, whose gaps reach 2.2 eV, it fell short of all 14 measured coefficients, typically by a third."}, "notes": ["BoltzTraP2 interpolated the bands from 194 k-points that symmetry leaves distinct, and misses further points near the edges by about 1 meV.", "Each mass is that of one parabolic band with as many holes and the same conductivity or Seebeck coefficient.", "While one sign of carrier conducts, the coefficient depends on how the relaxation time changes with energy, and not on its length. The second set of values has scattering in proportion to the density of states, which in doped crystals missed measurements by more, nearly always falling short, and sometimes had the wrong sign.", "Doping only moves the Fermi level in the static crystal's bands, which is crude at 10²¹ per cm³. Phonon drag and polarons are left out, and whether the crystal can be so doped or so heated isn't calculated.", "The remaining notes are on the crystal's structure and ground state.", "The gap of a halide in r²SCAN is typically 25 to 35% too narrow, by our tests."], "caution": "Some of these results are doubtful; see the notes after them.", "structure": {"cell": {"a": 3.622, "b": 14.913, "c": 5.251}, "sites": [["Na", "4c", 0, 0.3046, 0.25], ["Al", "4c", 0, 0.0852, 0.25], ["F", "4a", 0, 0, 0], ["F", "4c", 0, 0.581, 0.25], ["F", "8f", 0, 0.1701, 0.487]], "relaxed_in": "r²SCAN", "starting_structure": "a measured one from the Crystallography Open Database"}, "values": {"net_doping_per_cm3": [1e+18, 1e+19, 1e+20, 1e+21], "seebeck_coefficient_microvolt_per_K": {"300 K": [752, 554, 356, 160], "600 K": [812, 614, 416, 218], "900 K": [847, 649, 450, 252]}, "seebeck_coefficient_with_scattering_by_density_of_states_microvolt_per_K": {"300 K": [738, 540, 344, 166], "600 K": [806, 608, 409, 212], "900 K": [834, 635, 437, 238]}, "seebeck_coefficient_by_axis_microvolt_per_K": {"a": {"300 K": [719, 521, 322, 117], "600 K": [790, 596, 399, 212], "900 K": [999, 804, 608, 434]}, "b": {"300 K": [703, 505, 306, 105], "600 K": [750, 552, 353, 152], "900 K": [790, 592, 393, 197]}, "c": {"300 K": [760, 562, 364, 167], "600 K": [818, 620, 422, 224], "900 K": [850, 651, 453, 254]}}, "conductivity_over_relaxation_time_1e18_per_ohm_m_s": {"300 K": [0.0077, 0.077, 0.77, 7.4], "600 K": [0.0069, 0.069, 0.69, 6.7], "900 K": [0.0064, 0.064, 0.63, 6.2]}, "conductivity_over_relaxation_time_by_axis_1e18_per_ohm_m_s": {"a": {"300 K": [0.00018, 0.0018, 0.018, 0.15], "600 K": [0.00012, 0.0012, 0.012, 0.11], "900 K": [0.00015, 0.0015, 0.015, 0.15]}, "b": {"300 K": [0.0031, 0.031, 0.3, 2.3], "600 K": [0.0017, 0.017, 0.17, 1.4], "900 K": [0.0012, 0.012, 0.12, 1.0]}, "c": {"300 K": [0.02, 0.2, 2.0, 20], "600 K": [0.019, 0.19, 1.9, 19], "900 K": [0.018, 0.18, 1.8, 17]}}, "fermi_level_below_the_valence_band_top_eV": {"300 K": [-0.17, -0.11, -0.05, 0.03], "600 K": [-0.38, -0.26, -0.14, -0.01], "900 K": [-0.61, -0.43, -0.25, -0.06]}, "conductivity_mass_in_electron_masses": {"300 K": [3.6, 3.6, 3.7, 3.8], "600 K": [4.1, 4.1, 4.1, 4.2], "900 K": [4.4, 4.4, 4.4, 4.5]}, "seebeck_mass_in_electron_masses": {"300 K": [7.4, 7.4, 7.4, 6.7], "600 K": [5.9, 5.9, 5.9, 5.6], "900 K": [5.2, 5.2, 5.1, 5.0]}, "highest_power_factor_over_relaxation_time_1e10_W_per_m_K2_s": {"300 K": 19, "600 K": 32, "900 K": 40}, "doping_at_that_power_factor_per_cm3": {"300 K": 8e+20, "600 K": 1e+21, "900 K": 1e+21}, "seebeck_coefficient_at_that_power_factor_microvolt_per_K": {"300 K": 176, "600 K": 218, "900 K": 252}, "gap_of_these_bands_eV": 7.74}, "ground_state": {"method": "r²SCAN", "program": "dft", "energy_above_hull_meV_per_atom": 2, "magnetic_order": "none"}, "notes_on_the_results": {"notes": ["The bands have a gap of 7.74 eV, against a gap of 7.74 eV without spin–orbit coupling.", "Within 0.3 eV of their top, the valence bands have maxima at Γ (one valley) and at the zone-boundary point k = (0, 1, 0) (one valley, 0.17 eV lower). Here k is in the reciprocal axes of the conventional cell. Valleys with a barrier of under 15 meV between them count as one.", "The values without an axis are for grains of all orientations side by side. It can conduct under 5% as well along a as it does at best, so the coefficient there is of little use.", "The highest power factor is sought among the dopings of 10¹⁷ to 10²¹ per cm³ that give the coefficient the carriers' own sign, and leave the Fermi level within 0.5 eV of the gap. At 600 and 900 K it is still rising at one of those limits."]}, "run_times": {"this_property": ["r²SCAN+SOC single point with band energies, 3 runs (12 atoms, 80 k-points): from 7 s (bands at 25 k-points) to 14 s (bands at 143 k-points) on 16 vCPUs (AMD EPYC), summing to 29 s.", "BoltzTraP2, band interpolation and Boltzmann transport (12 atoms, 11 bands, 194 irreducible k-points): 12 s on 4 vCPUs (Intel Xeon).", "BoltzTraP2, band interpolation and search for valleys (12 atoms, 11 bands, 194 irreducible k-points): 5 s on 4 vCPUs (Intel Xeon).", "Together these used 8.9 vCPU-minutes."]}}